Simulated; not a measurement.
{"formula": "KCd4As3", "space_group": "R-3m", "property": "Raman spectrum", "method": {"name": "harmonic modes at Γ, from force constants by displacements in r²SCAN+rVV10", "program": "The DFT code, with our own scripts for the modes and their symmetries", "known_error": "In our tests on 8 metals, half of 23 measured Raman lines were met within 2.1%, but three were 13 to 15% off."}, "notes": ["Only a few kinds of bond are examined in naming a mode's motion, so it may also stretch others.", "The lines' areas aren't calculated.", "The k-points can move a metal's low modes far: in our tests a denser mesh raised one by half in one metal, and made a large imaginary one real in another.", "Wavevectors q are in the reciprocal axes of the conventional cell."], "caution": "Some of these results are doubtful; see the notes after them.", "values": {"lines_allowed_by_symmetry": 6, "strongest_line_cm-1": null, "strongest_line_percent_of_area": null, "strongest_line_efficiency_1e-9_per_cm_per_sr": null, "total_efficiency_1e-9_per_cm_per_sr": null, "lines": [{"frequency_cm-1": 43, "symmetry": "Eg", "kinetic_energy_and_motion": "Cd 63%, As 37%"}, {"frequency_cm-1": 61, "symmetry": "A1g", "kinetic_energy_and_motion": "Cd 93%"}, {"frequency_cm-1": 85, "symmetry": "Eg", "kinetic_energy_and_motion": "Cd 99%"}, {"frequency_cm-1": 94, "symmetry": "A1g", "kinetic_energy_and_motion": "Cd 68%, As 32%"}, {"frequency_cm-1": 186, "symmetry": "Eg", "kinetic_energy_and_motion": "As 62%, Cd 38%; stretches Cd–As"}, {"frequency_cm-1": 195, "symmetry": "A1g", "kinetic_energy_and_motion": "As 62%, Cd 38%; stretches Cd–As"}], "optical_modes_by_where_symmetry_allows_them": {"Raman": "3A1g + 3Eg", "infrared": "4A2u + 4Eu"}}, "structure": {"cell": {"a": 4.474, "c": 35.752}, "sites": [["K", "3a", 0, 0, 0], ["Cd", "6c", 0, 0, 0.1987], ["Cd", "6c", 0, 0, 0.4107], ["As", "3b", 0, 0, 0.5], ["As", "6c", 0, 0, 0.2728]], "relaxed_in": "r²SCAN+rVV10", "starting_structure": "a measured one from the Crystallography Open Database"}, "ground_state": {"method": "r²SCAN+rVV10", "program": "dft", "energy_above_hull_meV_per_atom": 0, "magnetic_order": "none"}, "notes_on_the_results": {"notes": ["In r²SCAN+rVV10 the crystal has no gap, so any laser would be in resonance.", "Its harmonic spectrum, by frozen waves, leaves it unsettled whether any mode is imaginary. The lowest came out at 19i cm⁻¹ at q = (1/3, 1/3, 0).", "The remaining notes are on the crystal's structure and ground state.", "Learned potentials relaxed some other structures of this formula and put them higher, and DFT didn't calculate them, so one may still be lower.", "The ground state's bands, in r²SCAN+rVV10, touch or overlap only slightly, and that functional can close a real gap."]}, "run_times": {"this_property": ["r²SCAN+rVV10 finite-difference Γ-point phonons with their ground state (8 atoms, 578 k-points): 7.1 min on 16 vCPUs (Intel Xeon)."]}}